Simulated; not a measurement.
{"formula": "TlAlS2", "space_group": "C2/c", "property": "band gap", "method": {"name": "HSE06, without phonons or spin–orbit coupling, but for the values that name the coupling", "program": "dft", "known_error": "In our tests on 56 compounds of Tl, Pb or Bi, HSE06 without spin–orbit coupling missed the measured gap by 0.5 eV on average, and was usually too wide."}, "notes": ["HSE06's band edges were sought on its k-mesh, at points where the ground state's bands lie at or near their edges, and where its own levels pointed to a narrower gap. So a place that symmetry doesn't fix is usually taken from those bands, and is only rough.", "The change that spin–orbit coupling makes to the gap is from HSE06 made self-consistent with it.", "In our tests on 16 gaps under 4 eV, HSE06 with the coupling was 0.2 eV narrower than measured on average, and it can be 1 eV narrower in an ionic crystal.", "Coordinates of k are in the reciprocal axes of the conventional cell."], "caution": "The crystal's structure or ground state is in some doubt; see the notes after the results.", "structure": {"cell": {"a": 10.259, "b": 10.257, "c": 15.133, "beta": 99.88}, "sites": [["Tl", "8f", 0.0361, 0.1881, 0.3886], ["Tl", "8f", 0.2155, 0.439, 0.1131], ["Al", "8f", 0.102, 0.1886, 0.6632], ["Al", "8f", 0.1453, 0.4357, 0.8378], ["S", "4e", 0, 0.4344, 0.25], ["S", "4e", 0, 0.9419, 0.25], ["S", "8f", 0.0437, 0.3124, 0.9287], ["S", "8f", 0.2062, 0.0631, 0.5748], ["S", "8f", 0.246, 0.1884, 0.2488]], "relaxed_in": "r²SCAN+rVV10", "starting_structure": "a calculated one from the Materials Project"}, "values": {"band_gap_eV": 2.52, "gap_type": "indirect", "valence_top_at": "Γ", "conduction_bottom_at": "near k = (0, 0.25, 0)", "least_direct_gap_eV": 2.61, "least_direct_gap_at": "near k = (0, 0.22, 0)", "band_gap_with_spin_orbit_eV": 2.31, "least_direct_gap_with_spin_orbit_eV": 2.39}, "ground_state": {"method": "r²SCAN+rVV10", "program": "dft", "energy_above_hull_meV_per_atom": 0, "band_gap_eV": 2.17, "band_gap_with_spin_orbit_eV": 1.94, "magnetic_order": "none"}, "notes_on_the_results": {"notes": ["At their nearest, the two edges' k-points lie 0.15 Å⁻¹ apart.", "The remaining notes are on the crystal's structure and ground state.", "Learned potentials relaxed some other structures of this formula and put them higher, and DFT didn't calculate them, so one may still be lower."]}, "run_times": {"this_property": ["HSE06 single point with band energies (32 atoms, 16 k-points, bands at 5 k-points): 51 s on 32 vCPUs (AMD EPYC).", "HSE06 single point with band energies (32 atoms, 9 k-points, bands at 2 k-points): 49 s on 16 vCPUs (AMD EPYC).", "HSE06+SOC single point with band energies (32 atoms, 9 k-points, bands at 2 k-points): 8.7 min on 8 vCPUs (AMD EPYC).", "Together these used 1.8 vCPU-hours."]}}